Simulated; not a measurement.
{"formula": "Pt7CuBi2Sb2", "space_group": "I4/mmm", "property": "relaxed structure and formation energy", "method": {"name": "r²SCAN", "program": "dft", "known_error": "On compounds other than oxides and halides in our tests, it missed measured formation enthalpies by 0.06 eV per atom and volumes by 1.6% on average. Its competing phases and elements may have used any of our builds. Put on one zero, their energies agreed within 0.13 meV per atom in nine of ten, but about one magnetic run in fifty ended in another state."}, "notes": ["A learned potential took the relaxation's first steps, and DFT finished it. No distortion of lower symmetry was looked for, except any that an order of spins or orbitals brings, so the crystal may be unstable against one.", "The values with spin–orbit coupling rest on a further run, with no atom moved. All the others leave it out. In our tests on four compounds of Pb, formation energies lay 0.12 eV per atom below measured enthalpies on average without the coupling, and 0.03 below with it.", "The hull is built from a list of measured and predicted phases of these elements, in the same method. Most of those were relaxed by a learned potential and then loosely by DFT, which in a few left the potential's cell as it was.", "In our tests the cohesive energies of 22 transition metals missed by 0.4 eV per atom on average, and a compound carries its elements' errors in proportion.", "Without spin–orbit coupling, which lowers free atoms of Tl, Pb, Bi and Po, the cohesive energy is too high.", "The states at the Fermi level are averaged over about 0.1 eV.", "A label such as Pt1 counts that element's sites, in the structure's order.", "Our list of phases has no other structure of this formula, so none was compared."], "values": {"formation_energy_eV_per_atom": -0.26, "energy_above_hull_meV_per_atom": 33, "cohesive_energy_eV_per_atom": 4.7, "band_gap_eV": 0.0, "states_at_fermi_level_per_eV_per_atom": 0.59, "unenhanced_sommerfeld_coefficient_mJ_per_K2_per_mol_of_atoms": 1.4, "density_g_per_cm3": 14.03, "volume_Å3_per_atom": 20.62, "magnetic_order": "none", "formation_energy_with_spin_orbit_eV_per_atom": -0.207, "band_gap_with_spin_orbit_eV": 0.0, "states_at_fermi_level_with_spin_orbit_per_eV_per_atom": 0.6, "dimensions_of_bonding": 3, "is_polar": false, "nearest_neighbours_Å": {"Pt–Sb": 2.61, "Pt–Cu": 2.76, "Pt–Pt": 2.76, "Pt–Bi": 2.79}, "neighbours": {"Pt1": "8 Pt at 2.76 Å and 4 Cu at 2.80 Å [cuboctahedron]", "Pt2": "1 Sb at 2.61 Å and 5 Bi (1 at 2.79 and 4 at 2.84 Å)", "Pt3": "2 Sb at 2.62 Å, 6 Pt (2 at 2.76 and 4 at 2.80 Å) and 2 Cu at 2.76 Å", "Cu": "12 Pt (8 at 2.76 and 4 at 2.80 Å) [cuboctahedron]", "Bi": "5 Pt (1 at 2.79 and 4 at 2.84 Å) [square pyramid]", "Sb": "5 Pt (1 at 2.61 and 4 at 2.62 Å)"}, "shortest_distances_of_other_pairs_Å": {"Bi–Bi": 3.65, "Cu–Cu": 3.96, "Sb–Sb": 3.96}, "lowest_mixture_of_other_formulas": [{"formula": "Pt3Sb2", "space_group": "R32", "share_of_atoms": 0.417, "formation_energy_eV_per_atom": -0.387, "structure_is_from": "our own calculations"}, {"formula": "PtBi", "space_group": "P6_3/mmc", "share_of_atoms": 0.333, "formation_energy_eV_per_atom": -0.277, "structure_is_from": "the Materials Project"}, {"formula": "Pt3Cu", "space_group": "Cmmm", "share_of_atoms": 0.167, "formation_energy_eV_per_atom": -0.141, "structure_is_from": "Alexandria"}, {"formula": "PtCu", "space_group": "R-3m", "share_of_atoms": 0.083, "formation_energy_eV_per_atom": -0.184, "structure_is_from": "the Materials Project"}], "energy_above_that_mixture_meV_per_atom": 33}, "structure": {"cell": {"a": 3.964, "c": 31.495}, "sites": [["Pt", "2a", 0, 0, 0], ["Pt", "4e", 0, 0, 0.1986], ["Pt", "8g", 0, 0.5, 0.0612], ["Cu", "2b", 0, 0, 0.5], ["Bi", "4e", 0, 0, 0.2871], ["Sb", "4e", 0, 0, 0.1158]], "relaxed_in": "r²SCAN", "before_relaxation": {"source": "a calculated one from the Alexandria database", "space_group": "I4/mmm", "cell": {"a": 4.004, "c": 31.763}, "sites": [["Pt", "2a", 0, 0, 0], ["Pt", "4e", 0, 0, 0.1982], ["Pt", "8g", 0, 0.5, 0.061], ["Cu", "2b", 0, 0, 0.5], ["Bi", "4e", 0, 0, 0.2871], ["Sb", "4e", 0, 0, 0.1156]]}}, "notes_on_the_results": {"notes": ["The formation energy is relative to fcc Pt, fcc Cu, rhombohedral Bi and rhombohedral Sb.", "No lower state came from starting with parallel or opposed spins."]}, "run_times": {"relaxation_and_ground_state": ["The learned potential PET-MAD, first guess at the structure, which DFT may not use (12 atoms): 18 s on 4 vCPUs (AMD EPYC).", "r²SCAN single point, 10 runs (12 atoms): from 18 s (49 k-points, spin-polarised) to 70 s (243 k-points, spin-polarised, light settings) on 4 vCPUs (Intel Xeon), summing to 6.7 min.", "r²SCAN single point, 2 runs (spin-polarised, light settings): 10 s (12 atoms, 243 k-points) and 16 s (24 atoms, 100 k-points) on 16 vCPUs (AMD EPYC).", "r²SCAN relaxation (12 atoms, 200 k-points, 5 steps): 10 s on 16 vCPUs (AMD EPYC).", "r²SCAN single point with band energies (12 atoms, 200 k-points, bands at 119 k-points): 11 s on 16 vCPUs (AMD EPYC).", "r²SCAN single point with density of states (12 atoms, 81 k-points, 648-point k-mesh for the density of states): 42 s on 4 vCPUs (Intel Xeon).", "r²SCAN+SOC single point with density of states (12 atoms, 81 k-points, 648-point k-mesh for the density of states): 32 s on 16 vCPUs (AMD EPYC).", "Together these used 52 vCPU-minutes."]}}